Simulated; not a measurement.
{"formula": "YPd9Sn2", "space_group": "P4/mmm", "property": "relaxed structure and formation energy", "method": {"name": "r²SCAN", "program": "dft", "known_error": "On alloys and other crystals with few anions or none in our tests, it missed measured formation enthalpies by 0.05 eV per atom and volumes by 1.5% on average. Its competing phases and elements may have used any of our builds. Put on one zero, their energies agreed within 0.13 meV per atom in nine of ten, but about one magnetic run in fifty ended in another state."}, "notes": ["A learned potential took the relaxation's first steps, and DFT finished it. No distortion of lower symmetry was looked for, except any that an order of spins or orbitals brings, so the crystal may be unstable against one.", "The values with spin–orbit coupling rest on a further run, with no atom moved. All the others leave it out.", "The hull is built from a list of measured and predicted phases of these elements, in the same method. Most of those were relaxed by a learned potential and then loosely by DFT, which in a few left the potential's cell as it was.", "In our tests the cohesive energies of 22 transition metals missed by 0.4 eV per atom on average, and a compound carries its elements' errors in proportion.", "The states at the Fermi level are averaged over about 0.1 eV.", "A label such as Pd1 counts that element's sites, in the structure's order.", "The formation energy is relative to hcp Y (ferromagnetic in r²SCAN, unlike the real metal; the moments lower that metal by about 40 meV per Y atom), fcc Pd (ferromagnetic in r²SCAN, unlike the real metal; the moments lower that metal by about 10 meV per Pd atom) and grey Sn.", "Our list of phases has no other structure of this formula, so none was compared.", "r²SCAN puts grey tin, the reference for Sn, about 0.1 eV per atom too far below white tin, the metal (against the real difference in Mehl et al., arXiv:2010.07168). So a metal's formation energy can be about 0.1 eV too high for each Sn atom, as our fit to measured intermetallics also finds, with a wide scatter. That changes its energy above the hull only where elemental Sn is a competing phase."], "values": {"formation_energy_eV_per_atom": -0.625, "energy_above_hull_meV_per_atom": 3, "cohesive_energy_eV_per_atom": 4.59, "band_gap_eV": 0.0, "states_at_fermi_level_per_eV_per_atom": 0.16, "unenhanced_sommerfeld_coefficient_mJ_per_K2_per_mol_of_atoms": 0.39, "density_g_per_cm3": 10.83, "volume_Å3_per_atom": 16.41, "magnetic_order": "none", "formation_energy_with_spin_orbit_eV_per_atom": -0.619, "band_gap_with_spin_orbit_eV": 0.0, "states_at_fermi_level_with_spin_orbit_per_eV_per_atom": 0.16, "dimensions_of_bonding": 3, "is_polar": false, "nearest_neighbours_Å": {"Pd–Sn": 2.81, "Pd–Pd": 2.82, "Y–Pd": 2.86}, "neighbours": {"Y": "12 Pd (4 at 2.86 and 8 at 2.91 Å) [cuboctahedron]", "Pd1": "4 Y at 2.86 Å and 8 Pd at 2.91 Å [cuboctahedron]", "Pd2": "8 Pd (4 at 2.82 and 4 at 2.86 Å) and 4 Sn at 2.83 Å [cuboctahedron]", "Pd3": "8 Pd at 2.82 Å and 4 Sn at 2.86 Å [cuboctahedron]", "Pd4": "2 Sn at 2.81 Å, 8 Pd (2 at 2.82, 4 at 2.86 and 2 at 2.91 Å) and 2 Y at 2.91 Å", "Sn": "12 Pd (4 at 2.81, 4 at 2.83 and 4 at 2.86 Å) [cuboctahedron]"}, "shortest_distances_of_other_pairs_Å": {"Sn–Sn": 3.95}, "lowest_mixture_of_other_formulas": [{"formula": "Pd3Sn", "space_group": "Pm-3m", "share_of_atoms": 0.667, "formation_energy_eV_per_atom": -0.5, "structure_is_from": "the Materials Project"}, {"formula": "YPd3", "space_group": "Pm-3m", "share_of_atoms": 0.333, "formation_energy_eV_per_atom": -0.883, "structure_is_from": "the Materials Project"}], "energy_above_that_mixture_meV_per_atom": 3}, "structure": {"cell": {"a": 4.047, "c": 12.024}, "sites": [["Y", "1a", 0, 0, 0], ["Pd", "1c", 0.5, 0.5, 0], ["Pd", "2e", 0, 0.5, 0.5], ["Pd", "2h", 0.5, 0.5, 0.337], ["Pd", "4i", 0, 0.5, 0.174], ["Sn", "2g", 0, 0, 0.3359]], "relaxed_in": "r²SCAN", "before_relaxation": {"source": "a calculated one from the Alexandria database", "space_group": "P4/mmm", "cell": {"a": 4.086, "c": 12.132}, "sites": [["Y", "1a", 0, 0, 0], ["Pd", "1c", 0.5, 0.5, 0], ["Pd", "2e", 0, 0.5, 0.5], ["Pd", "2h", 0.5, 0.5, 0.3371], ["Pd", "4i", 0, 0.5, 0.1735], ["Sn", "2g", 0, 0, 0.3353]]}}, "notes_on_the_results": {"notes": ["The relaxed crystal is itself among the listed phases, one from Alexandria.", "No lower state came from starting with parallel spins."]}, "run_times": {"relaxation_and_ground_state": ["The learned potential PET-MAD, first guess at the structure, which DFT may not use (12 atoms): 15 s on 4 vCPUs (AMD EPYC).", "r²SCAN single point, 5 runs (12 atoms): from 11 s (144 k-points, light settings) to 22 s (432 k-points) on 4 vCPUs (AMD EPYC), summing to 89 s.", "r²SCAN relaxation (12 atoms, 243 k-points, 4 steps): 11 s on 16 vCPUs (AMD EPYC).", "r²SCAN single point with band energies (12 atoms, 256 k-points, bands at 115 k-points): 15 s on 16 vCPUs (AMD EPYC).", "r²SCAN single point with density of states (12 atoms, 147 k-points, 1,176-point k-mesh for the density of states): 11 s on 16 vCPUs (AMD EPYC).", "r²SCAN+SOC single point with density of states (12 atoms, 147 k-points, 1,176-point k-mesh for the density of states): 34 s on 16 vCPUs (AMD EPYC).", "Together these used 26 vCPU-minutes."]}}